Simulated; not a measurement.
{"formula": "Ca2LaPtO6", "space_group": "P2_1/c", "property": "magnetic ground state among collinear orders", "method": {"name": "r²SCAN", "program": "dft", "known_error": "On oxides and halides that come out as metals without a U in our tests, it told rightly whether a magnet has a net moment or is an antiferromagnet in 25 of 44, and gave moments to 32 of 38 that have no magnetic order. Its competing phases and elements may have used any of our builds. Put on one zero, their energies agreed within 0.13 meV per atom in nine of ten, but about one magnetic run in fifty ended in another state."}, "notes": ["The moments are spins alone, and a site's is that within a sphere whose radius is about 0.4 of its atom's shortest bond.", "A label such as O1 counts that element's sites, in the structure's order.", "The values with spin–orbit coupling rest on a further run, with no atom moved and the spins started along c. All the others leave it out.", "Without a U, r²SCAN can turn an insulating oxide or halide with moments into a metal.", "The magnetic orders were compared without spin–orbit coupling, which is strong on Pt, and can change which is lowest.", "r²SCAN can give a metal moments that are too large, or that the real one lacks, and can choose the wrong order."], "caution": "Some of these results are doubtful; see the notes after them.", "values": {"magnetic_order": "ferromagnetic", "kind_of_order_is_decided_in_this_method": true, "net_moment_μB_per_formula_unit": 1.0, "magnetisation_T": 0.085, "site_moments_μB": {"Pt": 0.34, "O1": 0.09, "O2": 0.05, "O3": 0.11}, "spin_polarisation_at_fermi_level_percent": -99, "whole_band_gap_of_the_insulating_spin_eV": 2.8, "with_spin_orbit": {"sizes_of_spin_moments_μB": {"Pt": 0.21}, "net_spin_moment_μB_per_formula_unit": 0.58}, "without_it_on_the_same_k_points": {"sizes_of_spin_moments_μB": {"Pt": 0.35}, "net_spin_moment_μB_per_formula_unit": 1.0}, "list_of_orders": [{"order": "parallel spins", "energy_meV_per_magnetic_atom": 0}, {"order": "spins opposed in all of the Pt–Pt pairs at 5.67 Å, none at 5.76 Å and none at 5.92 Å", "energy_meV_per_magnetic_atom": 8.1}, {"order": "spins opposed in half of the Pt–Pt pairs at 5.67 Å, 1/4 at 5.76 Å and half at 5.92 Å", "energy_meV_per_magnetic_atom": 8.7}, {"order": "spins opposed in none of the Pt–Pt pairs at 5.67 Å, half at 5.76 Å and none at 5.92 Å", "energy_meV_per_magnetic_atom": 10.3}]}, "structure": {"cell": {"a": 5.668, "b": 5.923, "c": 9.877, "beta": 124.12}, "sites": [["Ca", "4e", 0.2699, 0.0574, 0.7464], ["La", "2a", 0, 0, 0], ["Pt", "2d", 0.5, 0, 0.5], ["O", "4e", 0.1512, 0.0614, 0.2787], ["O", "4e", 0.2813, 0.6843, 0.0624], ["O", "4e", 0.4094, 0.2261, 0.078]], "relaxed_in": "r²SCAN", "starting_structure": "a calculated one from the Alexandria database"}, "ground_state": {"method": "r²SCAN", "program": "dft", "energy_above_hull_meV_per_atom": 111}, "notes_on_the_results": {"notes": ["By their coarse meshes of k-points, the list's energies can be several meV off.", "The polarisation is averaged over about 0.1 eV, and is negative since it favours the minority spin.", "This is the lowest state found from ten collinear starts. The list's distances and energies, per Pt, are from rougher runs with fewer k-points, on the structure relaxed from parallel spins. With the two compared states relaxed and with the full k-points, the best other state lies 7.2 meV per Pt higher. The list leaves out further states, from +10.8 up.", "It is a half-metal, with its gap in the majority spin.", "Spin–orbit coupling takes the ground state's density of states at the Fermi level from 0.33 to 0.51 per eV per atom. So large a change may come from a sharp peak, and is then unreliable."]}}